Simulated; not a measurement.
{"formula": "Sm2Cu3As3", "space_group": "Pnma", "property": "band gap", "method": {"name": "HSE06, without phonons or spin–orbit coupling", "program": "our DFT code", "known_error": "In our tests HSE06 closed several narrow gaps, of up to 0.3 eV, and an optical one of 0.75 eV. A zero can also be false where the real crystal has a lower symmetry."}, "notes": ["The remaining notes are on the crystal's structure and ground state.", "Sm is calculated as trivalent, with its 4f electrons held in the core, so their moment and levels are left out. Its PAW file is pslibrary's, regenerated with an added f projector that was set by agreement with VASP."], "caution": "The crystal's structure or ground state is in some doubt; see the notes after the results.", "values": {"band_gap_eV": 0.0}, "structure": {"cell": {"a": 13.428, "b": 4.025, "c": 11.095}, "sites": [["Sm", "4c", 0.0026, 0.25, 0.1589], ["Sm", "4c", 0.2949, 0.25, 0.0672], ["Cu", "4c", 0.0124, 0.25, 0.6018], ["Cu", "4c", 0.2766, 0.25, 0.3561], ["Cu", "4c", 0.3321, 0.25, 0.7747], ["As", "4c", 0.0981, 0.25, 0.3982], ["As", "4c", 0.1449, 0.25, 0.7602], ["As", "4c", 0.3675, 0.25, 0.5571]], "relaxed_in": "r²SCAN", "starting_structure": "a calculated one from the Materials Project"}, "ground_state": {"method": "r²SCAN", "program": "our DFT code", "energy_above_hull_meV_per_atom": 21, "band_gap_eV": 0.0, "magnetic_order_without_4f_moments": "none"}, "notes_on_the_results": {"notes": ["The valence and conduction bands overlap, by at least 0.05 eV.", "The remaining notes are on the crystal's structure and ground state.", "The ground state's bands, in r²SCAN, touch or overlap only slightly, and that functional can close a real gap."]}, "run_times": {"this_property": ["Our DFT code, HSE06 single point with band energies (32 atoms, 24 k-points, bands at 9 k-points): 7.5 h on 32 vCPUs (Intel Xeon)."]}}